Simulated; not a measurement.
{"title": "Selective deposition: a molecule's loss from a full layer of SiMe₃(NHSiMe₃) [hexamethyldisilazane] on amorphous HfO₂ with 6.7 OH per nm², by heat", "notation": "A star marks what is bound to the surface. Where an atom or a bond is called the face's, it may be the layer's.", "scope": "Only a few sorts of loss were searched, and “the by-product” is whatever leaves the layer. The molecule's going back as it came isn't among them. A step that takes a proton of the face's was tried only for a molecule with one nearby. No other isomer of what leaves was searched.", "series": [{"series": "Selective deposition: a molecule's loss from a layer of SiMe₃(NHSiMe₃) [hexamethyldisilazane] on each surface, by heat", "what_changes": "the surface"}, {"series": "Selective deposition: a molecule's loss from a layer of each inhibitor on amorphous HfO₂ with 6.7 OH per nm², by heat", "what_changes": "the inhibitor"}], "method": {"slab": "The slab was cut from a glass that the learned potential PET-MAD-S 1.6 quenched from the melt, and that r²SCAN+rVV10 relaxed to zero stress. Its lower part is held, and carries three split water molecules. That potential placed the water, and annealed the slab, and r²SCAN+rVV10 then chose among several forms. It carries a layer of SiC₃H₉ from SiMe₃(NHSiMe₃), held by Si–O bonds, in place of some of the face's H (SiMe₃(NHSiMe₃) + H* → SiC₃H₉* + SiC₃H₁₁N), with 3 in the cell, or 2.5 per nm². Learned potentials proposed that packing, and it's full by our own criterion. For each sort of loss up to three molecules were tried, from the half that the potential finds better held (or the nearest pairs, for a disulfide), and the easiest is given. A weaker one may go sooner, and the last ones later. For this record DFT relaxed all but the 49 held atoms of the slab's 141 (Hf₂₈Si₃C₉H₃₈O₆₃), in a periodic cell of 11.05 by 10.82 Å at 92° (1.19 nm²) that is 32.5 Å high.", "dft": "Plane-wave PAW DFT, with a cutoff of 540 eV (around which the plane waves fade out), the Γ point alone, Gaussian smearing of 0.01 eV and a dipole correction. Each gas is one molecule in a box, at the same cutoff. Structures were converged on r²SCAN+rVV10's own forces, to 0.03 eV/Å unless a doubt says otherwise, by our optimiser, in which a learned potential only chooses the next point. Each energy is then a single point with a search for lower electronic states, magnetic ones included. The values in HSE06-D3(BJ), optB88-vdW, rev-vdW-DF2 and ωB97M-V are such single points on r²SCAN+rVV10's structures, and not those methods' own minima or saddles.", "search_for_reactions": "The sorts of reaction were chosen by rule, from the molecule's groups and the face's sites. Each was searched with the potential PET-MAD (PET-MAD-S 1.6, learned from r²SCAN without spin), with D3(BJ) added, from many conformers at a few sites of each kind, by climbing from half-made bonds and by driving them. DFT followed the likeliest paths of the likeliest sorts, going by their tops and by how firmly their products are held. A product is its own path's, and a lower one may lie at another site. A saddle has a negative curvature in DFT, and was followed down on both sides. No barrier was searched for between the layer and a path's own start. A lower path, or another reaction altogether, may exist.", "warnings": "The optimiser's points go through the program's interface for dynamics, which can warn of a trajectory's energy whenever the search jumps to an unrelated structure. A real change of electronic state at a given structure shows against its single point, and is then listed as a doubt.", "states": "All of these are r²SCAN+rVV10's, unless a key names another method. An atom's number is its place in the cell, and a bonded neighbour is any atom within about 1.3 times the sum of the covalent radii, which at a saddle can be a mere contact. Energies count from the surface before the step, with any arriving gas far away. An imaginary wavenumber is from DFT's curvature along a direction that the optimiser's model gave, so its size is a lower limit. A slab's gap and edges are those of the whole thin slab at its k-points, surface states and underside included, so they aren't the material's own. Where a molecule has no bound empty level, its LUMO is a state of its box. The dipole is the whole cell's, and is positive where its positive end is on top. Lists of vibrations hold the other atoms still, and so can give a smaller imaginary one. Positions are those of the molecule and the atoms that hold it, with the vacuum along +z."}, "known_errors": ["This method's transition states missed our check against measurements: r²SCAN+rVV10 put 18 of 19, mostly of small molecules on silicon and metals, lower against the gas than experiments do, and was off by 0.38 eV on average (76% of their mean size, or 3.7 decades in a rate at 250 °C), and rev-vdW-DF2 by 0.30 eV (59%). A second check judged r²SCAN+rVV10's mean errors by pass marks that we fixed beforehand. Its measurements are mostly of small molecules, and its desorptions mostly of weakly bound ones, near 200 K. The 55 free-energy barriers to desorption from metals were 22% off, mostly too high, which passes, but is no better than guessing one value for all (rev-vdW-DF2 was 30% off, mostly too low, and misses). Without Au and Ag r²SCAN+rVV10's error is 32%, which would miss. The 31 on bare oxides and graphite were 18% off, which passes (rev-vdW-DF2 was 29% off, and misses). The 20 prefactors of desorption were 1.5 decades off, mostly too high, which only just passes, but is no better than guessing one value for all. The 16 free-energy barriers to a first reaction on metals were 26% off, mostly too low, which misses (rev-vdW-DF2 was 26% off, mostly too low, and misses). The 14 free-energy barriers to a layer's decomposition on metals were 51% off, mostly too high, which misses, and is no better than guessing one value for all (rev-vdW-DF2 was 50% off, and misses). The worst was four times too high, in a perfect layer that left its fragments no free site, and 3 more layers gave no value. The 10 chances that a precursor reacts at a collision were 4.2 decades off, too high in 8, which misses, and is no better than guessing one value for all (rev-vdW-DF2 was 4.0 decades off, too high in 8, and misses). About half of those references are our estimates from the dose that saturates a face, whereas the calculation is for its best site. The 12 chances that H₂ or CH₄ reacts at a collision with a metal were 1.6 decades off, too high in 12, which passes (rev-vdW-DF2 was 1.0 decades off, too high in 10, and passes). The 43 full layers' densities were 27% off, which misses. On metals the outcome was right for 42 of 43 molecules that react on heating, and 18 of 27 that leave whole, which misses. Another 5 of its slowest cases hadn't ended. No rate was checked for a precursor of Mo, Ru or Hf, on a native oxide, or for any precursor on a layer.", "Outside the rates, energies are electronic ones, extrapolated to no smearing, with no zero-point, thermal or entropy terms and no spin–orbit coupling. They hold for this slab and coverage, and the slab's size wasn't varied for this case.", "The layer is one small, perfect patch, and its neighbours' rearranging adds noise to every energy. A molecule beside a gap, a step or an earlier loss may go much sooner. One that has made further bonds to the face or to its neighbours, which this layer leaves out, may go much later.", "These are calculated steps on ideal slabs, and no forecast of whether or where a film grows, even where the methods agree. A rule that we built on such steps called 22 of 50 published cases of selective deposition rightly (44%), where always saying “no selectivity” gets 25."], "doubts": ["This is one patch of 1.2 nm² of one glass, whose sites differ from each other and from other patches'."], "reactions": [{"sort": "leaving with a proton of the face's", "equation": "C₃H₉OSi* + H* → C₃H₁₀OSi", "reacting_bonds": {"where_the_path's_search_began": "with the proton of an OH bonded to two Hf, for the first molecule that was tried", "bonds_to_form": ["H98–O102"], "bonds_to_break": ["O72–H98"], "bonds_free_to_break_or_stay": ["O102–Hf55"]}, "outcome": "One saddle was found on the path.", "values": [{"quantity": "energy of the highest saddle, from the surface before it", "eV": {"r²SCAN+rVV10": 0.8, "HSE06-D3(BJ)": 0.8, "optB88-vdW": 0.74, "rev-vdW-DF2": 0.73, "ωB97M-V": 0.88}, "agreement": "The slab's 5 methods with dispersion agree on the sign, and span 0.15 eV, or 19% of r²SCAN+rVV10's value."}, {"quantity": "reaction energy with all the products on the surface, from the surface before it", "eV": {"r²SCAN+rVV10": 0.79, "HSE06-D3(BJ)": 0.78, "optB88-vdW": 0.72, "rev-vdW-DF2": 0.72, "ωB97M-V": 0.82}, "agreement": "The slab's 5 methods with dispersion agree on the sign, and span 0.10 eV, or 13% of r²SCAN+rVV10's value."}, {"quantity": "reaction energy with the by-product in the gas, from the surface before it", "eV": {"r²SCAN+rVV10": 2.28, "HSE06-D3(BJ)": 2.31, "optB88-vdW": 2.25, "rev-vdW-DF2": 2.01, "ωB97M-V": 2.36}, "agreement": "The slab's 5 methods with dispersion agree on the sign, and span 0.35 eV, or 15% of r²SCAN+rVV10's value."}, {"quantity": "desorption energy of the by-product, which includes the surface's relaxation afterwards, with no barrier searched for", "eV": {"r²SCAN+rVV10": 1.49, "HSE06-D3(BJ)": 1.53, "optB88-vdW": 1.53, "rev-vdW-DF2": 1.3, "ωB97M-V": 1.54}, "agreement": "The slab's 5 methods with dispersion agree on the sign, and span 0.24 eV, or 16% of r²SCAN+rVV10's value."}], "states": [{"state": "the path's start", "is": "a minimum", "energy_eV": 0.24, "lengths_Å": {"H98–O102": 2.63, "O72–H98": 0.96, "O102–Hf55": 1.96}}, {"state": "the saddle", "is": "a saddle", "energy_eV": 0.8, "lengths_Å": {"H98–O102": 1.11, "O72–H98": 1.35, "O102–Hf55": 2.19}, "angles_deg": {"O72–H98–O102": 144, "Hf55–O102–H98": 76}, "imaginary_wavenumber_per_cm": 369, "bonded_neighbours_Å": {"Hf55": "O70 2.02, O81 2.05, O72 2.14, O102 2.19, O94 2.19, O97 2.20, O51 2.31, H98 2.20", "O72": "Hf74 1.99, Hf55 2.14", "H98": "O102 1.11, Hf55 2.20", "O102": "H98 1.11, Si129 1.67, Hf55 2.19"}, "bader_charges_e": {"Hf55": 2.73, "O72": -1.33, "H98": 0.64, "O102": -1.51}, "gap_eV": {"r²SCAN+rVV10": 4.33, "HSE06-D3(BJ)": 5.38}, "dipole_e_Å": 0.6, "other_bonds_since_the_reactants": "O51–Hf55 formed"}, {"state": "the path's end", "is": "a minimum", "energy_eV": 0.79, "lengths_Å": {"H98–O102": 1.01, "O72–H98": 1.6, "O102–Hf55": 2.24}, "bonded_neighbours_Å": {"Hf55": "O70 2.02, O81 2.05, O72 2.09, O94 2.20, O97 2.20, O102 2.24, O51 2.33, H98 2.30", "O72": "Hf74 1.98, Hf55 2.09", "H98": "O102 1.01, Hf55 2.30", "O102": "H98 1.01, Si129 1.68, Hf55 2.24"}, "bader_charges_e": {"Hf55": 2.73, "O72": -1.32, "H98": 0.65, "O102": -1.49}, "gap_eV": {"r²SCAN+rVV10": 4.34, "HSE06-D3(BJ)": 5.29}, "dipole_e_Å": 0.71, "other_bonds_since_the_reactants": "O51–Hf55 formed"}, {"state": "the surface after the step", "is": "a minimum", "bonded_neighbours_Å": {"Hf55": "O72 2.00, O70 2.01, O81 2.07, O97 2.18, O51 2.18, O94 2.20", "O72": "Hf74 1.98, Hf55 2.00"}, "bader_charges_e": {"Hf55": 2.68, "O72": -1.3}, "gap_eV": {"r²SCAN+rVV10": 4.28, "HSE06-D3(BJ)": 5.36}, "band_edges_from_the_vacuum_eV": {"r²SCAN+rVV10": {"highest_filled": -5.69, "lowest_empty": -1.4}, "HSE06-D3(BJ)": {"highest_filled": -6.38, "lowest_empty": -1.02}}, "dipole_e_Å": 0.47, "other_bonds_since_the_reactants": "O51–Hf55 formed"}, {"state": "the leaving gas", "is": "a molecule of SiC₃H₁₀O", "lengths_Å": {"H98–O102": 0.96}, "bonded_neighbours_Å": {"H98": "O102 0.96", "O102": "H98 0.96, Si129 1.66"}, "bader_charges_e": {"H98": 0.58, "O102": -1.43}, "homo_lumo_gap_eV": {"r²SCAN+rVV10": 6.59, "HSE06-D3(BJ)": 6.98}}], "vibrations_at_its_top": {"method": "r²SCAN+rVV10, harmonic, with imaginary wavenumbers written as negative", "moving_atoms": "C3H10O2Si", "zero_point_energy_less_the_reactants_eV": -0.09, "wavenumbers_per_cm": [3116, 3112, 3097, 3095, 3088, 3084, 3019, 3015, 3001, 1895, 1472, 1461, 1452, 1448, 1445, 1436, 1272, 1259, 1251, 1066, 998, 905, 859, 855, 766, 757, 737, 694, 685, 664, 620, 492, 399, 367, 288, 244, 230, 221, 203, 188, 171, 160, 147, 113, 81, 63, 43, -327]}, "positions_Å": {"the saddle": "Hf55 4.18 4.57 16.68; O72 5.05 2.80 17.52; Hf74 4.93 1.41 16.09; H98 5.24 3.77 18.44; O102 5.04 4.83 18.67; Si129 5.82 5.68 19.88; C130 7.64 5.76 19.51; H131 8.06 4.76 19.38; H132 7.83 6.33 18.59; H133 8.19 6.24 20.32; C134 5.02 7.36 19.92; H135 5.13 7.83 18.94; H136 5.50 8.01 20.66; H137 3.96 7.29 20.19; C138 5.59 4.77 21.49; H139 5.94 3.74 21.41; H140 4.54 4.74 21.80; H141 6.16 5.25 22.28", "the surface after the step": "O51 3.92 2.86 15.09; Hf55 4.23 4.47 16.53; O70 5.93 5.29 15.83; O72 5.05 2.89 17.44; Hf74 4.96 1.40 16.13; O81 3.19 5.14 14.87; O94 3.32 6.38 17.12; O97 2.36 3.54 17.15"}}], "rates": {"about": "Rates are by transition-state theory, from each named method's energies on r²SCAN+rVV10's structures, with a value for each temperature. The spread is the range of the methods' logarithms. rev-vdW-DF2 and optB88-vdW are close kin, so their agreement shows little. Gases are ideal, with their translation, rigid rotation, symmetry number and spin. Calculated vibrations are r²SCAN+rVV10's harmonic ones, of the whole molecule and of the surface's light atoms that it engages. A small imaginary one counts as real, and any under 50 cm⁻¹ is raised to that. Every site is taken to cover 0.2 nm², to match the calculated one, to ignore its neighbours and to trap each molecule that strikes it while it's empty. Desorption follows from that by detailed balance. “At once” marks a constant over kT/h, about 10¹³ s⁻¹, where this theory fails and no spread is given. A reaction's rate is how fast an unreacted site is converted for good, if that were its only reaction. A layer's group that leaves as a molecule counts as lost only once it's in the gas. Tunnelling, other conformers and a weakly bound molecule's free gliding are left out, so the spread isn't the whole error. These are single steps on an ideal face, and not rates of growth.", "celsius": [150, 250, 350, 450], "reactions": [{"equation": "C₃H₉OSi* + H* → C₃H₁₀OSi", "vibrations": "calculated", "over_its_transition_state": {"log10_prefactor_per_second_at_250_C": 12.4, "arrhenius_activation_energy_eV_at_250_C": {"r²SCAN+rVV10": 0.71, "rev-vdW-DF2": 0.64, "optB88-vdW": 0.65, "HSE06-D3(BJ)": 0.7, "ωB97M-V": 0.78}, "log10_rate_constant_per_second": {"r²SCAN+rVV10": [3.9, 5.6, 6.7, 7.4], "rev-vdW-DF2": [4.8, 6.3, 7.2, 8.0], "optB88-vdW": [4.6, 6.1, 7.1, 7.9], "HSE06-D3(BJ)": [4.0, 5.6, 6.7, 7.5], "ωB97M-V": [3.1, 4.8, 6.1, 6.9], "spread": [1.7, 1.5, 1.1, 1.1]}}, "log10_reverse_rate_constant_per_second": {"r²SCAN+rVV10": ["at once", "at once", "at once", 13.2], "rev-vdW-DF2": ["at once", "at once", "at once", 13.2], "optB88-vdW": ["at once", "at once", "at once", 13.1], "HSE06-D3(BJ)": ["at once", "at once", "at once", 13.1], "ωB97M-V": [12.9, 12.9, 12.9, 12.9], "spread": [null, null, null, 0.3]}, "desorption_of_its_by_product": {"log10_prefactor_per_second_at_250_C": 18.4, "arrhenius_activation_energy_eV_at_250_C": {"r²SCAN+rVV10": 1.41, "rev-vdW-DF2": 1.22, "optB88-vdW": 1.45, "HSE06-D3(BJ)": 1.45, "ωB97M-V": 1.45}, "log10_rate_constant_per_second": {"r²SCAN+rVV10": [1.6, 4.8, 7.0, 8.6], "rev-vdW-DF2": [3.9, 6.7, 8.6, 9.9], "optB88-vdW": [1.2, 4.5, 6.7, 8.3], "HSE06-D3(BJ)": [1.1, 4.4, 6.7, 8.3], "ωB97M-V": [1.1, 4.4, 6.6, 8.2], "spread": [2.8, 2.3, 2.0, 1.7]}}, "log10_rate_per_site_per_second": {"r²SCAN+rVV10": [-7.8, -2.9, 0.4, 2.8], "rev-vdW-DF2": [-4.7, -0.4, 2.6, 4.7], "optB88-vdW": [-7.5, -2.6, 0.7, 3.0], "HSE06-D3(BJ)": [-8.2, -3.2, 0.2, 2.6], "ωB97M-V": [-8.8, -3.7, -0.2, 2.3], "spread": [4.1, 3.3, 2.8, 2.4]}}]}, "run_times": ["r²SCAN+rVV10 relaxation, with the learned potential PET-MAD choosing the steps, 2 runs (126 to 141 atoms): 85 to 127 s each on 16 vCPUs (AMD EPYC).", "r²SCAN+rVV10 single point, with a search for lower electronic states, 6 runs (126 to 141 atoms): 148 to 249 s each on 16 vCPUs (AMD EPYC, Intel Xeon).", "search for the step's paths with the learned potential PET-MAD and D3(BJ) (141 atoms): 5,104 s on 32 vCPUs (AMD EPYC).", "r²SCAN+rVV10 search for saddles and their ends in the DFT code, with the learned potential PET-MAD choosing the steps (141 atoms): 894 s on 16 vCPUs (AMD EPYC).", "r²SCAN+rVV10 relaxation of a molecule in the DFT code, with the learned potential PET-MAD choosing the steps (15 atoms): 48 s on 8 vCPUs (Intel Xeon).", "r²SCAN+rVV10 single point of a molecule in the DFT code, with a search for lower electronic states (15 atoms): 90 s on 8 vCPUs (Intel Xeon).", "rev-vdW-DF2 single point of a molecule in the DFT code, with a search for lower electronic states (15 atoms): 38 s on 8 vCPUs (Intel Xeon).", "optB88-vdW single point of a molecule in the DFT code, with a search for lower electronic states (15 atoms): 38 s on 8 vCPUs (Intel Xeon).", "HSE06-D3(BJ) single point of a molecule in the DFT code, with a search for lower electronic states (15 atoms): 37 s on 8 vCPUs (AMD EPYC).", "ωB97M-V single point of a molecule in the DFT code, with a search for lower electronic states (15 atoms): 145 s on 8 vCPUs (Intel Xeon).", "rev-vdW-DF2 single point, with a search for lower electronic states (141 atoms): 76 s on 16 vCPUs (AMD EPYC).", "optB88-vdW single point, with a search for lower electronic states (141 atoms): 83 s on 16 vCPUs (AMD EPYC).", "HSE06-D3(BJ) single point, with a search for lower electronic states (141 atoms): 30 s on one H200.", "ωB97M-V single point, with a search for lower electronic states (141 atoms): 45 s on one H200.", "rev-vdW-DF2 single points on 3 structures in the DFT code, with a search for lower electronic states (141 atoms): 294 s on 16 vCPUs (AMD EPYC).", "optB88-vdW single points on 3 structures in the DFT code, with a search for lower electronic states (141 atoms): 275 s on 16 vCPUs (AMD EPYC).", "HSE06-D3(BJ) single points on 3 structures in the DFT code, with a search for lower electronic states (141 atoms): 61 s on one H200.", "ωB97M-V single points on 3 structures in the DFT code, with a search for lower electronic states (141 atoms): 138 s on one H200.", "r²SCAN+rVV10 force constants by finite differences in the DFT code, 7 runs (126 to 141 atoms): 126 to 1,332 s each on 16 vCPUs (AMD EPYC, Intel Xeon).", "r²SCAN+rVV10 force constants by finite differences in the DFT code (15 atoms): 649 s on 8 vCPUs (AMD EPYC)."]}